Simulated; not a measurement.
{"formula": "Sr3Mg2Au4", "space_group": "C2/m", "property": "electric field gradients and quadrupole couplings", "method": {"name": "r²SCAN", "program": "dft", "known_error": "These runs use's own PAW data, which differ from the ground state's."}, "notes": ["The gradients are for atoms at rest. Vzz is the tensor's principal value of largest size. A coupling is the size of eQVzz/h, for the isotope's tabulated quadrupole moment Q (Stone, IAEA, INDC(NDS)-0833, 2021). A site's number counts its element's sites in the structure's order.", "Spin–orbit coupling is left out, which can move the gradients at and beside Au. In our tests it moved some heavy elements' by next to nothing, and Bi's in Bi₂Se₃ by over half."], "caution": "Some of these results are doubtful; see the notes after them.", "values": {"sites": {"Sr1": {"Vzz_1e21_V_per_m2": -1.94, "asymmetry": 0.63, "isotope": "87Sr", "quadrupole_coupling_size_MHz": 14.3, "highest_NQR_line_MHz": 2.3}, "Sr2": {"Vzz_1e21_V_per_m2": 3.43, "asymmetry": 0.14, "isotope": "87Sr", "quadrupole_coupling_size_MHz": 25.3, "highest_NQR_line_MHz": 4.2}, "Mg": {"Vzz_1e21_V_per_m2": -0.49, "asymmetry": 0.9, "isotope": "25Mg", "quadrupole_coupling_size_MHz": 2.35, "highest_NQR_line_MHz": 0.632}, "Au1": {"Vzz_1e21_V_per_m2": -12.8, "asymmetry": 0.64, "Vzz_axis": "towards a neighbouring Au", "isotope": "197Au", "quadrupole_coupling_size_MHz": 169, "highest_NQR_line_MHz": 90.2}, "Au2": {"Vzz_1e21_V_per_m2": 20.6, "asymmetry": 0.64, "Vzz_axis": "at 72° to its shortest bond (to Mg)", "isotope": "197Au", "quadrupole_coupling_size_MHz": 272, "highest_NQR_line_MHz": 145}}}, "structure": {"cell": {"a": 12.34, "b": 4.52, "c": 9.294, "beta": 113.9}, "sites": [["Sr", "2a", 0, 0, 0], ["Sr", "4i", 0.3745, 0, 0.2963], ["Mg", "4i", 0.3203, 0, 0.6482], ["Au", "4i", 0.086, 0, 0.4234], ["Au", "4i", 0.286, 0, 0.9253]], "relaxed_in": "r²SCAN", "starting_structure": "a calculated one from the Alexandria database"}, "ground_state": {"method": "r²SCAN", "program": "dft", "energy_above_hull_meV_per_atom": 34, "magnetic_order": "none"}, "notes_on_the_results": {"notes": ["By Löwdin's projections in the DFT code, Au1's d orbitals hold 9.76 electrons, and dxy + dx²−y² − (dxz + dyz)/2 − dz² is 0.00, with z along the axis of Vzz; Au2's d orbitals hold 9.74 electrons, and dxy + dx²−y² − (dxz + dyz)/2 − dz² is 0.00, with z along the axis of Vzz. These counts move charge from anions to cations, so they compare only between sites with like neighbours, and to about 0.03 electron. A positive imbalance makes Vzz more positive, but uneven p orbitals, which aren't counted, often outweigh it.", "The gradient at Au1 and Au2 is less sure than the known error says. Those of linear gold(I) were 11 to 38% too small, and those of square-planar gold(III) up to 1.9 mm/s off, most of all where the measured one is near zero.", "At Sr1, Sr2 and Mg, a coarser mesh of k-points may change the gradient by up to a quarter, or by 0.04 × 10²¹ V/m² where it is small.", "Where the asymmetry is near 1, Vzz's sign and axis say little."]}, "run_times": {"this_property": ["r²SCAN single point with electric field gradients (9 atoms, 1,728 k-points): 1.9 min on 16 vCPUs (Intel Xeon).", "r²SCAN single point with electric field gradients on a coarser k-mesh as a check (9 atoms, 864 k-points): 3.0 min on 4 vCPUs (Intel Xeon).", "r²SCAN single point (9 atoms, 432 k-points): 19 s on 16 vCPUs (AMD EPYC).", "Together these used 47 vCPU-minutes."]}}